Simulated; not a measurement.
{"guest": "Nb", "face": "NiSi₂(111)", "about": "Nb in place of Ni, from the face inwards. That bears on whether it gathers at the face of a growing film of NiSi2, or is buried in it. The face was cut from the crystal with a = 5.44 Å, with Si outermost.", "method": "Plane-wave PAW DFT in VASP 6.6.1, with its usual datasets at 450 eV. rev-vdW-DF2 made the structures, from the proposals of the learned potential PET-MAD. RPBE, BEEF-vdW and r²SCAN+rVV10 are single points on those, with all lengths scaled to each one's own lattice. The face is an ideal one, in a small cell with no other defect, and energies are electronic unless they say otherwise. The slab is Ni16Si32, 10.9 Å thick with its lowest 16 atoms held, in a cell of 0.51 nm² by 24.5 Å. Its k-mesh is 3×3 for structures and 5×5 for energies, which are extrapolated from a Gaussian smearing of 0.2 eV, and have a dipole correction. The slab's runs have no spin, and each state was tested for a magnet from one start in rev-vdW-DF2. Against rev-vdW-DF2's, lengths are +0.8% in RPBE, +0.3% in BEEF-vdW, -1.0% in r²SCAN+rVV10. The guest is counted from solid Nb, and the atom that it replaces from ferromagnetic solid Ni, which needn't be in equilibrium with this compound.", "search": "One Ni atom was replaced in each of 2 of its planes. At each site, PET-MAD relaxed 32 starts up to 1.5 Å off the site, and DFT the lowest one or two that stayed within 2.4 Å of it and left the other atoms on theirs. Any structure in which whole planes of the film had slid was set aside, even if lower, since these values are for the unfaulted film. The guest may be lower between the atoms, on top of the face, or where a neighbour has filled the site, none of which is sought here, and nor is any barrier.", "known_errors": ["Our check against measurements, mostly quoted ones, had only lone atoms in pure metals, with no halogen and only two on a lattice site. It added the interstitials' zero-point energies. For the deepest H's energy against the enthalpy of solution in the bulk, in 14 cases (H), rev-vdW-DF2 was off by a mean 0.11 eV (24% of their mean size), and by 21% in the changes between them, which met our mark. The first figure is 42% in RPBE, 52% in BEEF-vdW and 23% in r²SCAN+rVV10. For the face's state against the deepest, beside the enthalpy of segregation, in 15 cases (C, S, Si and H), rev-vdW-DF2 was off by a mean 0.29 eV (23% of their mean size), and by 56% in the changes between them, which missed our mark. The first figure is 25% in RPBE, 25% in BEEF-vdW and 30% in r²SCAN+rVV10. Those on a lattice site were off by 0.70 eV (50%) and 0.75 eV (79%), against measurements that we had marked beforehand as weak.", "In random samples, the differences between a case's states and tops moved by a mean 0.01 eV (1% of their mean size) and at most 0.10 eV, in 174 cases, with two more k-points each way in rev-vdW-DF2. Lone atoms' formation energies then moved by a mean 0.01 eV (1% of their mean size) and at most 0.14 eV, in 171 cases. The Bader charges' grid wasn't tested.", "Our DFT code, a second code with its own datasets, differed on the energies between states and tops by a mean 0.02 eV (1% of their mean size) and at most 0.14 eV, in 122 cases, and in r²SCAN+rVV10 by a mean 0.02 eV (1% of their mean size) and at most 0.15 eV, in 122 cases. It didn't repeat the formation energies.", "On lattice sites, a larger slab moved those differences in rev-vdW-DF2 by a mean 0.11 eV (13% of their mean size) and at most 0.53 eV, in 18 cases, and the formation energies by a mean 0.09 eV (5% of their mean size) and at most 0.59 eV, in 20 cases.", "Between the atoms, a larger slab moved those differences in rev-vdW-DF2 by a mean 0.08 eV (4% of their mean size) and at most 0.37 eV, in 9 cases, and the formation energies by a mean 0.05 eV (4% of their mean size) and at most 0.20 eV, in 9 cases.", "With three times the starts, on the same potential, 1 of 119 states and 1 of 15 tops were new or over 0.05 eV lower."], "sites": [{"site_under_the_outermost_atoms_Å": 0.7, "the_guest_lies": "in the site", "formation_energy_eV": {"rev-vdW-DF2": 1.5, "RPBE": 1.43, "BEEF-vdW": 1.4, "r²SCAN+rVV10": 1.64, "range": "0.24 eV, 16% of their mean size", "signs": "agree"}, "energy_over_that_at_3.8_Å_eV": {"rev-vdW-DF2": -0.95, "RPBE": -0.87, "BEEF-vdW": -0.86, "r²SCAN+rVV10": -1.3, "range": "0.44 eV, 44% of their mean size", "signs": "agree"}, "in_rev-vdW-DF2": {"move_off_the_site_Å": 0.39, "height_over_the_clean_face's_outermost_atoms_Å": -0.33, "nearest_neighbours_Å": {"Si": [2.56, 2.56, 2.56, 2.58, 2.58, 2.58, 2.6]}, "bader_charge_e": 0.75, "largest_move_of_a_film_atom_Å": 0.49, "it_and_its_neighbours_Å": "Nb 0.00 0.00 -0.33; Si -2.31 -0.93 0.24; Si 1.97 -1.53 0.24; Si 0.35 2.47 0.24; Si 0.28 -2.30 -1.47; Si -2.13 0.91 -1.47; Si 1.85 1.39 -1.47; Si 0.00 0.00 -2.92"}}, {"site_under_the_outermost_atoms_Å": 3.8, "the_guest_lies": "in the site", "formation_energy_eV": {"rev-vdW-DF2": 2.45, "RPBE": 2.3, "BEEF-vdW": 2.26, "r²SCAN+rVV10": 2.94, "range": "0.68 eV, 27% of their mean size", "signs": "agree"}, "in_rev-vdW-DF2": {"move_off_the_site_Å": 0.25, "height_over_the_clean_face's_outermost_atoms_Å": -3.56, "nearest_neighbours_Å": {"Si": [2.5, 2.53, 2.54, 2.54, 2.55, 2.55, 2.56, 2.59]}, "bader_charge_e": 0.63, "largest_move_of_a_film_atom_Å": 0.62, "it_and_its_neighbours_Å": "Nb 0.00 0.00 -3.56; Si 2.23 -1.01 -3.05; Si -1.99 -1.34 -2.75; Si -0.30 -2.30 -4.58; Si -0.37 2.37 -2.70; Si -1.87 1.33 -4.67; Si 2.08 0.99 -4.65; Si -0.46 0.25 -1.05; Si -0.05 0.02 -6.15"}}], "doubts": ["Some of these results are doubtful; see the notes after them."], "notes_on_the_results": {"doubts": ["The state at 3.8 Å has a whole plane of the film shifted sideways by 0.4 Å, so its energy may depend on the slab's size."]}, "run_times": ["rev-vdW-DF2 single points on a crystal at several volumes in VASP, 3 runs (1 to 3 atoms): 356 to 471 s each on 16 vCPUs (AMD EPYC).", "RPBE single points on a crystal at several volumes in VASP, 3 runs (1 to 3 atoms): 25 to 51 s each on 16 vCPUs (AMD EPYC, Intel Xeon).", "BEEF-vdW single points on a crystal at several volumes in VASP, 3 runs (1 to 3 atoms): 380 to 430 s each on 16 vCPUs (AMD EPYC).", "r²SCAN+rVV10 single points on a crystal at several volumes in VASP, 3 runs (1 to 3 atoms): 96 to 172 s each on 16 vCPUs (AMD EPYC).", "a search with the learned potential PET-MAD, 3 runs (48 atoms): 31 to 68 s each on 16 vCPUs (AMD EPYC).", "rev-vdW-DF2 relaxation of a slab in VASP, with the learned potential PET-MAD choosing the steps, 6 runs (48 atoms): 324 to 1,044 s each on 16 vCPUs (AMD EPYC, Intel Xeon).", "rev-vdW-DF2 single point on a slab in VASP, with Bader's charges by critic2, 3 runs (48 atoms): 316 to 432 s each on 16 vCPUs (AMD EPYC, Intel Xeon).", "RPBE, BEEF-vdW and r²SCAN+rVV10 single points on a slab in VASP, 3 runs (48 atoms): 1,618 to 1,955 s each on 16 vCPUs (AMD EPYC, Intel Xeon).", "rev-vdW-DF2 test for spin in VASP, 3 runs (48 atoms): 600 to 1,366 s each on 16 vCPUs (AMD EPYC)."]}